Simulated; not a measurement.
{"formula": "Sc3CrO6", "space_group": "R-3", "property": "relaxed structure and ground state", "method": {"name": "rVV10", "program": "VASP 6.6.1", "in_general": "The crystal is relaxed with density functional theory in VASP, a plane-wave PAW code, using rVV10, a nonlocal van der Waals functional, with spin. DFT starts from a learned potential's guess (PET-MAD or PET-OMat) where that lies near the starting structure, and from the starting structure too where the guess goes far. A few collinear magnetic orders are tried wherever a moment survives, and the relaxation keeps the starting symmetry unless such an order lowers it. All this is at 0 K, for perfectly ordered crystals, without zero-point energy, spin–orbit coupling or a Hubbard U. VASP gives the energies, forces and stresses, and our own optimiser moves the atoms and the cell, with the stress corrected for the finite cutoff.", "caveats": ["This functional's exchange is a GGA's, which makes a magnetic insulator's gap far too narrow, or closes it. In our test rev-vdW-DF2 gave NiCl₂ 1.0 eV, where HSE06 gave 4.2."]}, "notes": ["This functional's exchange is a GGA's, which makes a magnetic insulator's gap far too narrow, or closes it. In our test rev-vdW-DF2 gave NiCl₂ 1.0 eV, where HSE06 gave 4.2."], "values": {"volume_Å3_per_atom": 11.65, "density_g_per_cm3": 4.03, "formation_energy_eV_per_atom": -3.372, "band_gap_eV": 1.97, "least_direct_gap_eV": 1.97, "magnetic_order": "ferromagnetic", "net_spin_moment_μB_per_formula_unit": 3.0, "largest_atomic_spin_moment_μB": 2.37}, "structure": {"cell": {"a": 8.853, "c": 10.295}, "sites": [["Sc", "18f", 0.0426, 0.2669, 0.2049], ["Cr", "3a", 0, 0, 0], ["Cr", "3b", 0, 0, 0.5], ["O", "18f", 0.0242, 0.2085, 0.4006], ["O", "18f", 0.0273, 0.1867, 0.8784]], "relaxed_in": "rVV10", "starting_structure": "a calculated one from the Alexandria database", "before_relaxation": {"space_group": "R-3", "cell": {"a": 8.86, "c": 10.345}, "sites": [["Sc", "18f", 0.0423, 0.267, 0.2058], ["Cr", "3a", 0, 0, 0], ["Cr", "3b", 0, 0, 0.5], ["O", "18f", 0.025, 0.2104, 0.4011], ["O", "18f", 0.0273, 0.1868, 0.8772]]}}, "notes_on_the_results": {"notes": ["Relaxed Sc₃CrO₆: space group R-3, 20 atoms in the primitive cell, 11.65 Å³ per atom, 4.03 g/cm³", "Neighbours: Sc has 6 O at 2.07 to 2.20 Å. Cr1 has 6 O at 1.99 Å [CrO₆ octahedron, angles 85 to 95°]. Cr2 has 6 O at 2.03 Å [CrO₆ octahedron, angles 83 to 97°]. O1 has 1 Cr at 2.03 Å and 3 Sc (1 at 2.07, 1 at 2.19 and 1 at 2.20 Å). O2 has 1 Cr at 1.99 Å and 3 Sc (1 at 2.11, 1 at 2.12 and 1 at 2.15 Å). The shortest Sc–Cr distance is 3.05 Å and Sc–Sc 3.26 Å.", "Formation energy: −3.372 eV per atom, from hcp Sc (space group P6_3/mmc), antiferromagnetic bcc Cr (space group Im-3m) and O₂ molecules.", "Magnetism: undecided, since the lowest states are too close to rank with confidence. One has a net moment of 1.5 μB per formula unit, and the results here are for another, which is ferromagnetic, with a net moment of 3.00 μB per formula unit (μ₀M = 0.300 T). The moments within atomic spheres, whose radii are about 0.4 of each atom's shortest bond and so grow with it, are Cr1 2.30, Cr2 2.37 μB.", "No state is clearly lower than this one, of those found from eight collinear starts. On the structure relaxed from parallel spins, rougher runs with fewer k-points give the states these energies in meV per Cr, by the share of pairs that are opposed: half of Cr1–Cr2 at 5.15 Å, half at 5.39 Å and none of Cr2–Cr2 at 6.16 Å, −5.2; none of Cr1–Cr2 at 5.15 Å, 2/3 at 5.39 Å and 2/3 of Cr2–Cr2 at 6.16 Å, −5.0; all of Cr1–Cr2 at 5.15 Å, 1/3 at 5.39 Å and 2/3 of Cr2–Cr2 at 6.16 Å, −4.9; parallel, 0. With the full k-points, and relaxed only where that promised a gain, the best other state lies 1.9 meV per Cr lower. That is within these runs' error, and here parallel spins are shown. The list leaves out further states, from −4.8 up.", "Band gap (rVV10): 1.97 eV, direct, at the zone-boundary point k = (0.5, 0.5, 0). Both edges belong to the majority spin. Here k is in the reciprocal axes of the conventional cell."]}, "run_times": {"this_calculation": ["The learned potential PET-OMat, first guess at the structure, which DFT may not use (20 atoms): 12 s on 4 vCPUs (AMD EPYC).", "VASP, rVV10 single point, 17 runs: from 46 s (20 atoms, 3×3×3 k-mesh, light settings) to 2.1 h (80 atoms, 24 k-points, spin-polarised) on 32 vCPUs, summing to 5.7 h.", "The learned potential PET-OMat, finite-difference Hessian to precondition DFT's relaxation (20 atoms): 9 s on 4 vCPUs (AMD EPYC).", "VASP, rVV10 relaxation (20 atoms, 3×3×3 k-mesh, spin-polarised, 3 steps): 4.2 min on 32 vCPUs (AMD EPYC).", "VASP, rVV10 single point with band energies (20 atoms, 128 k-points, bands at 148 k-points, spin-polarised): 29 min on 32 vCPUs (Intel Xeon).", "Together these used 201 vCPU-hours."]}}